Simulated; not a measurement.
{"formula": "Rh2Ga5", "space_group": "C2/c", "property": "plasma frequency and Fermi velocity", "method": {"name": "r²SCAN", "program": "The DFT code and BoltzTraP2 26.3.1", "known_error": "In our tests on 28 metals, its plasma frequencies missed the measured ones by 13% in the median and were mostly too high, most of all in the magnets Fe and FeSn, at 1.7 and 2.6 times the measured."}, "notes": ["BoltzTraP2 interpolated the bands from 5926 irreducible k-points. The sums over the Fermi surface are at 300 K, without spin–orbit coupling. The plasma frequency is Drude's, unscreened. All electrons are taken to have one mean free path λ, which isn't calculated. Correlations that make electrons heavier are left out."], "caution": "The crystal's structure or ground state is in some doubt; see the notes after the results.", "structure": {"cell": {"a": 13.062, "b": 4.752, "c": 7.368, "beta": 103.77}, "sites": [["Rh", "8f", 0.1079, 0.1451, 0.0719], ["Ga", "4e", 0, 0.834, 0.25], ["Ga", "8f", 0.0798, 0.3484, 0.4207], ["Ga", "8f", 0.2297, 0.0698, 0.8465]], "relaxed_in": "r²SCAN", "starting_structure": "a calculated one from the Alexandria database"}, "values": {"plasma_frequency_eV": 3.08, "rms_fermi_velocity_1e5_m_per_s": 5.03, "resistivity_times_mean_free_path_1e-16_ohm_m2": 30.3, "lowest_plasma_frequency_eV": 2.46, "highest_plasma_frequency_eV": 3.98, "resistivity_times_mean_free_path_along_best_axis_1e-16_ohm_m2": 21.3, "resistivity_times_mean_free_path_along_worst_axis_1e-16_ohm_m2": 39.9}, "ground_state": {"method": "r²SCAN", "program": "dft", "energy_above_hull_meV_per_atom": 12, "magnetic_order": "none"}, "notes_on_the_results": {"notes": ["The plasma frequency is 3.98 eV at 3° from c, 2.57 along b and 2.46 at 3° from the normal to the bc plane, with a root mean square of 3.08. On their own k-mesh, these sums have 0.23 states per eV and atom at the Fermi level.", "The resistivity times λ is 21.3 × 10⁻¹⁶ Ω m² at 6° from the normal to the ab plane, 37.1 along b and 39.9 at 6° from a, with a harmonic mean of 30.3.", "The remaining notes are on the crystal's structure and ground state.", "Learned potentials relaxed some other structures of this formula and put them higher, and DFT didn't calculate them, so one may still be lower."]}, "run_times": {"this_property": ["r²SCAN single point with band energies, 13 runs (14 atoms, 192 k-points): from 16 s (bands at 102 k-points) to 60 s (bands at 1,481 k-points) on 16 vCPUs (AMD EPYC), summing to 8.7 min.", "BoltzTraP2, band interpolation and Boltzmann transport, 4 runs (14 atoms, 4 bands): from 3 s (102 irreducible k-points) to 17 s (2,018 irreducible k-points) on 4 vCPUs (AMD EPYC), summing to 26 s.", "BoltzTraP2, band interpolation and Boltzmann transport (14 atoms, 4 bands, 5,926 irreducible k-points): 81 s on 32 vCPUs (AMD EPYC).", "Together these used 3.1 vCPU-hours."]}}